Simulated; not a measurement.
{"material": "amorphous Ti₄₆P₂₄Ta₁₅Zr₁₅", "nominal_atomic_percent": {"P": 24.0, "Ta": 15.0, "Ti": 46.0, "Zr": 15.0}, "how_its_cells_were_made": "The learned potential PET-MAD-S 1.6 cooled 6 melts of about 100 atoms (starting temperature 2500 to 2900 K) at 27 to 32 K/ps, with its pressure corrected to DFT's, to 45% of their starting temperature, and then to 300 K in a few ps. VASP, in r²SCAN at one k-point, without spin, then relaxed each glass's atoms and volume at 0 K. So fast a quench leaves more disorder than a real glass has, and the composition may really crystallise or unmix.", "cell": "Number 1 of 6. One cell's values scatter about the glass's.", "atoms_in_the_cell": {"P": 23, "Ta": 15, "Ti": 45, "Zr": 15}, "structure": {"method": "A learned potential's quench, relaxed in r²SCAN by VASP.", "cubic_cell_side_angstrom": 11.86, "positions_angstrom": {"P": [[1.13, 1.43, 6.41], [6.47, 7.93, 3.97], [2.73, 1.16, 9.5], [4.69, 3.92, 0.11], [0.79, 9.24, 9.42], [8.82, 0.34, 8.38], [3.55, 3.93, 5.14], [8.88, 1.5, 1.67], [5.1, 3.68, 8.45], [3.88, 11.03, 4.05], [0.39, 9.74, 2.6], [0.98, 1.59, 2.06], [0.8, 9.91, 6.12], [10.03, 4.96, 2.37], [1.16, 4.98, 8.41], [6.12, 11.62, 9.69], [9.08, 10.39, 6.12], [3.82, 7.51, 9.36], [0.44, 6.49, 0.1], [10.1, 6.9, 5.69], [9.16, 5.18, 10.05], [3.59, 7.29, 5.8], [10.92, 2.04, 10.85]], "Ta": [[2.7, 8.91, 7.64], [5.6, 9.13, 9.05], [7.46, 2.1, 3.7], [8.84, 7.0, 3.52], [8.5, 9.82, 9.06], [4.8, 7.77, 11.74], [7.0, 3.74, 10.44], [10.79, 2.57, 5.82], [6.52, 2.46, 1.03], [2.35, 11.25, 1.73], [5.07, 0.78, 2.62], [9.67, 6.53, 0.49], [5.88, 3.23, 5.87], [3.46, 2.09, 7.29], [6.59, 9.86, 11.4]], "Ti": [[10.59, 7.41, 9.96], [1.34, 3.91, 6.25], [10.88, 0.01, 6.94], [5.41, 7.08, 7.47], [4.56, 11.76, 0.05], [10.94, 11.47, 9.84], [6.54, 5.53, 0.63], [6.85, 10.85, 7.23], [4.74, 6.75, 2.48], [9.31, 3.57, 0.32], [5.69, 5.85, 5.06], [10.57, 2.62, 3.07], [1.31, 11.41, 8.3], [4.97, 9.43, 5.81], [2.43, 8.1, 1.3], [1.32, 0.95, 11.4], [9.77, 9.29, 2.27], [4.24, 11.38, 8.22], [7.53, 7.21, 10.27], [9.6, 0.1, 3.87], [3.21, 2.29, 1.21], [1.62, 6.96, 9.87], [2.93, 1.6, 4.26], [2.59, 5.99, 3.87], [3.49, 5.33, 7.38], [2.75, 11.43, 6.07], [4.93, 1.93, 10.31], [11.57, 4.55, 10.42], [1.5, 3.62, 3.44], [7.3, 8.04, 1.45], [8.48, 4.3, 5.53], [11.2, 4.99, 4.56], [8.29, 1.23, 6.1], [5.03, 5.57, 10.03], [5.4, 0.56, 5.66], [0.25, 3.92, 1.1], [10.92, 0.16, 1.12], [7.56, 4.65, 2.87], [0.48, 2.35, 8.65], [7.26, 5.0, 7.99], [2.91, 9.8, 10.72], [4.73, 3.9, 2.87], [2.79, 5.37, 0.9], [10.7, 9.19, 4.69], [6.6, 1.74, 8.17]], "Zr": [[2.32, 8.95, 4.22], [10.87, 8.82, 7.6], [7.89, 7.99, 6.5], [8.21, 0.85, 10.93], [9.36, 9.51, 11.53], [0.07, 6.99, 2.65], [0.9, 6.94, 6.21], [4.87, 9.59, 2.16], [9.44, 2.79, 8.64], [7.31, 10.35, 4.23], [10.55, 5.35, 7.69], [0.42, 0.06, 4.18], [0.24, 9.25, 0.07], [7.47, 11.26, 1.65], [2.69, 3.74, 10.12]]}}, "density": {"method": "The volume that VASP's r²SCAN gave after the learned potential's quench.", "known_error": "Against 31 measured amorphous metals it was 3% high on average, and its root-mean-square error in a change was 9%.", "g_per_cm3": 6.92}, "resistivity": {"method": "Calculated by the Kubo–Greenwood formula, in r²SCAN without spin, by our plane-wave PAW DFT code, at 500 eV on a shifted 3×3×3 mesh. The formula's delta function is broadened to a half-width of 0.1 eV at 1/e of its height. The conductivity is averaged over the axes. The structure is VASP's relaxed one, with no thermal motion, so the temperature enters only by the Fermi function. Spin–orbit coupling, localisation beyond the cell, and a real sample's impurities, voids and surfaces are left out.", "known_error": "It narrowly missed our bar on 93 measured amorphous metals with under 40% of Mn, Fe and Co. It was about 10% low on average, and the root-mean-square error of the logarithm was 26% (32% among films), against 53% for one constant. By a split made afterwards, the 71 that are based on transition metals give 21% against 28%, with 83% of clearly different pairs in the right order, where our bar is 85%. All ten that measure over 300 µΩ cm came out at 0.4 to 0.7 of that. Only one of the 93 held nitrogen, and none was a boride or phosphide of an early transition metal.", "cautions": ["Some of these results are doubtful; see the notes after them."], "at_300_k_microohm_cm": 198.0, "at_other_broadenings_microohm_cm": {"0.05 eV": 207.0, "0.2 eV": 183.0, "0.4 eV": 176.0}, "notes_on_the_results": {"cautions": ["In this cell, the program found no broadening at which the conductivity is level at 300 K.", "Among the checked alloys that were calculated at 100 to 200 µΩ cm, one constant did as well as this method (22%), so a small difference from another such alloy may not be real."]}}, "density_of_states": {"method": "Our sums over the same levels, in r²SCAN without spin, by our plane-wave PAW DFT code, each broadened by exp(−x²/s²) with s = 0.15 eV, and counting both spins.", "known_error": "It wasn't checked against measurements. A measured Sommerfeld coefficient is larger than the bare one, by the electrons' coupling to vibrations and spins.", "at_the_fermi_level_per_ev_and_atom": 0.84}, "run_times": ["r²SCAN ground state and Kubo–Greenwood sums in our DFT code (98 atoms): 241 s on 16 vCPUs (AMD EPYC)."]}